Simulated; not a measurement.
{"formula": "Au2ZnBi", "space_group": "P2_1/m", "property": "relaxed structure and formation energy", "method": {"name": "r²SCAN", "program": "dft", "known_error": "On compounds other than oxides and halides in our tests, it missed measured formation enthalpies by 0.06 eV per atom and volumes by 1.6% on average. Its competing phases and elements may have used any of our builds. Put on one zero, their energies agreed within 0.13 meV per atom in nine of ten, but about one magnetic run in fifty ended in another state."}, "notes": ["A learned potential took the relaxation's first steps, and DFT finished it. No distortion of lower symmetry was looked for, except any that an order of spins or orbitals brings, so the crystal may be unstable against one.", "The values with spin–orbit coupling rest on a further run, with no atom moved. All the others leave it out. In our tests on four compounds of Pb, formation energies lay 0.12 eV per atom below measured enthalpies on average without the coupling, and 0.03 below with it.", "The hull is built from a list of measured and predicted phases of these elements, in the same method. Most of those were relaxed by a learned potential and then loosely by DFT, which in a few left the potential's cell as it was.", "In our tests the cohesive energies of 22 transition metals missed by 0.4 eV per atom on average, and a compound carries its elements' errors in proportion.", "Without spin–orbit coupling, which lowers free atoms of Tl, Pb, Bi and Po, the cohesive energy is too high.", "The states at the Fermi level are averaged over about 0.1 eV.", "A label such as Au1 counts that element's sites, in the structure's order.", "The formation energy is relative to fcc Au, hcp Zn and rhombohedral Bi.", "Our list of phases has no other structure of this formula, so none was compared."], "values": {"formation_energy_eV_per_atom": -0.086, "energy_above_hull_meV_per_atom": 47, "cohesive_energy_eV_per_atom": 2.74, "band_gap_eV": 0.0, "states_at_fermi_level_per_eV_per_atom": 0.33, "unenhanced_sommerfeld_coefficient_mJ_per_K2_per_mol_of_atoms": 0.78, "density_g_per_cm3": 13.61, "volume_Å3_per_atom": 20.38, "magnetic_order": "none", "formation_energy_with_spin_orbit_eV_per_atom": -0.058, "band_gap_with_spin_orbit_eV": 0.0, "states_at_fermi_level_with_spin_orbit_per_eV_per_atom": 0.34, "dimensions_of_bonding": 3, "is_polar": false, "nearest_neighbours_Å": {"Au–Zn": 2.63, "Au–Bi": 2.89}, "neighbours": {"Au1": "3 Zn (2 at 2.68 and 1 at 2.80 Å), 4 Bi (1 at 2.89, 1 at 3.18 and 2 at 3.19 Å) and 3 Au (2 at 2.90 and 1 at 2.92 Å)", "Au2": "4 Zn (1 at 2.63, 2 at 2.68 and 1 at 3.04 Å), 3 Au (2 at 2.90 and 1 at 2.92 Å) and 3 Bi (2 at 3.00 and 1 at 3.34 Å)", "Zn": "7 Au at 2.63 to 3.04 Å and 3 Bi (2 at 3.49 and 1 at 3.53 Å)", "Bi": "7 Au at 2.89 to 3.34 Å and 3 Zn (2 at 3.49 and 1 at 3.53 Å)"}, "shortest_distances_of_other_pairs_Å": {"Zn–Zn": 3.55, "Bi–Bi": 3.69}, "lowest_mixture_of_other_formulas": [{"formula": "Au5Zn3", "space_group": "Ibam", "share_of_atoms": 0.5, "formation_energy_eV_per_atom": -0.192, "structure_is_from": "the Materials Project"}, {"formula": "Au3Zn", "space_group": "Cmce", "share_of_atoms": 0.25, "formation_energy_eV_per_atom": -0.149, "structure_is_from": "the Materials Project"}, {"formula": "Bi", "share_of_atoms": 0.25}], "energy_above_that_mixture_meV_per_atom": 47}, "structure": {"cell": {"a": 5.567, "b": 4.324, "c": 7.201, "beta": 109.84}, "sites": [["Au", "2e", 0.1645, 0.25, 0.2383], ["Au", "2e", 0.2029, 0.25, 0.8439], ["Zn", "2e", 0.7011, 0.25, 0.9232], ["Bi", "2e", 0.7149, 0.25, 0.4166]], "relaxed_in": "r²SCAN", "before_relaxation": {"source": "a calculated one from the Alexandria database", "space_group": "P2_1/m", "cell": {"a": 5.569, "b": 4.422, "c": 7.177, "beta": 108.87}, "sites": [["Au", "2e", 0.1654, 0.25, 0.2461], ["Au", "2e", 0.1985, 0.25, 0.8466], ["Zn", "2e", 0.6991, 0.25, 0.9192], ["Bi", "2e", 0.7199, 0.25, 0.4231]]}}, "notes_on_the_results": {"notes": ["No lower state came from starting with parallel spins."]}, "run_times": {"relaxation_and_ground_state": ["The learned potential PET-MAD, first guess at the structure, which DFT may not use (8 atoms): 10 s on 4 vCPUs (Intel Xeon).", "r²SCAN single point, 4 runs (8 atoms): from 11 s (60 k-points, spin-polarised) to 20 s (200 k-points, spin-polarised, light settings) on 4 vCPUs (AMD EPYC), summing to 60 s.", "r²SCAN single point (8 atoms, 560 k-points): 10 s on 16 vCPUs (AMD EPYC).", "r²SCAN relaxation, 2 runs (8 atoms): 17 s (240 k-points, 7 steps) and 22 s (560 k-points, 6 steps) on 16 vCPUs (AMD EPYC).", "r²SCAN single point with band energies (8 atoms, 270 k-points, bands at 388 k-points): 13 s on 16 vCPUs (AMD EPYC).", "r²SCAN single point with density of states (8 atoms, 120 k-points, 960-point k-mesh for the density of states): 12 s on 16 vCPUs (AMD EPYC).", "r²SCAN+SOC single point with density of states (8 atoms, 120 k-points, 960-point k-mesh for the density of states): 33 s on 16 vCPUs (AMD EPYC).", "Together these used 33 vCPU-minutes."]}}